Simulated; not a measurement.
{"material": "amorphous SiO₂/largely crystalline HfO₂ with an oxide layer of 75% In and 25% Sr", "family": "dipole layers between amorphous silica and largely crystalline hafnia", "design": {"dopant": "In", "codopant": "Sr", "share": 25}, "added_cations_1e14_per_cm2": {"In": 5.44, "Sr": 1.81}, "method": "Learned potentials made this structure. NEP89 quenched the two films, and PET-MAD relaxed them, and then, with every mass set to 25 u, melted the middle of the stack at 5000 K, held it at 3200 K for 4.5 ps, cooled it to 1400 K in 9 ps and then to 100 K, and relaxed it. r²SCAN at 500 eV (PAW, Γ point, dipole correction) then relaxed it for up to 12 steps, towards 0.12 eV/Å. Atoms tagged 0 stayed where the potentials put them, and those tagged 2 moved as one body. The undoped stacks' and crystalline oxides' values were calculated beforehand in the DFT code, with the same PAW files. A threshold shift is the vacuum step of a blank, which is the same stack with a layer of HfO₂, less this stack's.", "check_against_measurements": "This method missed its check: for six elements, differences between mean shifts were 0.32 V off, where 0.25 was allowed and predicting no change gives 0.44. That supports a large change's direction, and not its size. The other quantities are unchecked. No measured shift was compared for In. Measured with Sr alone, in other stacks: the most negative of five caps of unknown dose (Kirsch et al., Applied Physics Letters, 2008), whose shifts were 0.25 to 0.6 V in size (Sivasubramani et al., VLSI Symposium 2007).", "limits": "There is no silicon channel, gate metal or fixed charge, and the layer was put at the interface by hand. The potentials have no explicit long-range electrostatics. PET-MAD's energies favour large dipoles more than r²SCAN's do, so it probably exaggerates differences between layers. The slab's free faces can set its gap. The melt's height is fixed by an assumed volume for each oxide, which the added thickness mostly repeats.", "note": "This is one small glass. Its step scatters from glass to glass by 0.6 to 1.2 V, depending on the layer, so only the mean of many is a prediction. A state's shares are as the DFT code divides it among the atoms, and another division would give other shares.", "zero_of_the_shifts": "The blank only adds HfO₂ to HfO₂, which should shift nothing, yet its vacuum step lies 0.26 ± 0.05 V from that of the stack with no layer, for an unknown cause. So the zero of these shifts is unsure by about that much, and those from the blank were mostly more negative than the measured ones.", "threshold_shift_of_all_cells_V": {"mean": -0.549, "standard_error": 0.076, "cells": 127, "mean_from_the_stack_with_no_layer": -0.278}, "r2SCAN": {"vacuum_step_hafnia_less_silica_eV": 0.755, "slab_gap_eV": 2.468, "highest_filled_state_shares": {"O": 0.95, "Si": 0.0, "Hf": 0.05, "In": 0.0, "Sr": 0.0}, "lowest_empty_state_shares": {"O": 0.59, "Si": 0.07, "Hf": 0.03, "In": 0.29, "Sr": 0.02}, "threshold_shift_V": -2.178, "largest_force_left_eV_per_angstrom": 0.115, "dopants": {"In": {"effective_coordination_number": 4.37, "oxygen_bond_angstrom": 2.101, "share_of_its_oxygens_on_Si": 0.58, "share_of_its_oxygens_on_Hf": 0.46}, "Sr": {"effective_coordination_number": 6.17, "oxygen_bond_angstrom": 2.579, "share_of_its_oxygens_on_Si": 0.57, "share_of_its_oxygens_on_Hf": 0.36}}, "Si_O_Si_bridges": 40, "oxygens_on_one_Si": 15, "O_O_bonds": 0}, "structure_from_the_learned_potentials": {"cell_angstrom": [10.5, 10.5, 29.0], "elements": "O O Si O O O O O O Si Si O Si Si Si O O O Si O O O Si O O O Si Si O O Si O O O Si O Si O O Si O O O O O Si O Si O Si Si O O Si Si Si O O O O O Si O O O O Si Si O O O O Hf Hf O Hf O O Hf O Hf O O Hf Hf O Hf O Hf O O O O O O Hf O O O O O Hf O Hf O O Hf Hf O O Hf O O O O O O O O O Hf O O O O Hf O O Hf Hf Hf O O Hf O Hf Hf O O O O O Hf O O In O In Sr O O In O O O In In O O Sr O O In", "tags": "1000010001111101010001000001111010010001110111011001110010010001001010101112121211112221212222111111221111212121222121221211221211112222222211221111111111111111111", "positions_angstrom": [[5.313, 4.592, 10.232], [2.27, 1.735, 8.425], [4.449, 5.534, 6.227], [8.019, 7.15, 5.235], [8.524, 3.012, 6.459], [9.462, 4.186, 13.212], [5.318, 6.712, 5.487], [0.569, 9.319, 8.675], [6.514, 10.289, 7.725], [3.182, 0.848, 9.494], [5.22, 8.151, 12.798], [5.793, 8.834, 9.757], [10.045, 8.713, 16.194], [1.315, 0.314, 14.952], [6.81, 8.898, 8.543], [1.836, 5.462, 14.665], [5.598, 1.404, 5.862], [8.351, 9.001, 9.173], [6.651, 0.181, 6.127], [6.735, 7.722, 7.433], [9.37, 0.597, 7.878], [1.588, 3.553, 17.395], [8.494, 4.187, 7.572], [1.124, 5.967, 8.35], [9.398, 8.479, 6.926], [2.342, 7.92, 7.204], [1.857, 1.486, 6.837], [9.354, 3.23, 10.162], [4.742, 0.836, 9.96], [1.749, 3.917, 9.95], [8.862, 5.303, 12.193], [7.057, 4.287, 8.272], [4.961, 4.607, 13.019], [2.818, 5.676, 6.133], [5.484, 4.293, 8.617], [2.476, 1.412, 10.858], [4.62, 2.615, 6.36], [8.17, 0.663, 5.69], [8.886, 5.684, 7.156], [5.549, 10.142, 10.714], [4.333, 8.019, 14.143], [7.302, 5.313, 11.858], [1.88, 10.378, 6.605], [4.78, 9.509, 11.982], [7.944, 2.697, 10.697], [1.08, 5.375, 9.852], [4.791, 5.529, 7.823], [1.514, 2.685, 11.024], [9.726, 4.809, 10.691], [1.972, 9.331, 7.839], [1.638, 6.504, 6.884], [6.039, 2.042, 12.5], [0.876, 9.347, 15.524], [5.637, 5.287, 11.723], [9.27, 1.555, 6.555], [6.573, 7.714, 5.813], [5.122, 6.844, 11.796], [0.367, 1.914, 6.278], [4.869, 4.063, 5.628], [7.055, 0.184, 11.063], [4.868, 2.918, 7.961], [9.285, 6.987, 6.273], [3.149, 9.836, 8.831], [9.604, 6.665, 12.602], [9.59, 3.572, 8.6], [6.321, 9.27, 5.34], [7.402, 1.596, 11.845], [9.541, 9.507, 8.182], [0.861, 0.381, 13.395], [3.066, 2.214, 6.04], [10.473, 2.198, 10.7], [0.346, 6.641, 5.882], [5.063, 4.566, 19.507], [8.481, 4.603, 19.66], [1.312, 5.906, 18.278], [3.204, 0.751, 22.228], [6.687, 0.681, 20.149], [8.453, 9.842, 21.749], [4.98, 10.246, 19.344], [6.702, 7.438, 23.762], [1.541, 10.184, 19.482], [6.697, 5.836, 20.137], [10.056, 5.885, 20.163], [10.327, 2.208, 17.528], [10.203, 5.998, 22.239], [3.199, 4.624, 23.713], [8.456, 3.334, 23.336], [3.206, 0.536, 20.175], [4.954, 8.585, 23.333], [4.858, 8.104, 19.48], [1.454, 7.114, 21.947], [4.952, 1.869, 21.942], [4.954, 7.117, 21.944], [3.201, 9.875, 23.696], [6.951, 5.692, 15.489], [6.483, 7.484, 18.542], [10.194, 3.439, 19.26], [1.476, 1.079, 17.977], [9.567, 3.881, 16.446], [8.341, 8.133, 19.415], [10.202, 7.437, 23.762], [3.203, 5.998, 22.239], [10.22, 0.363, 20.077], [1.652, 4.329, 19.439], [4.7, 1.062, 17.849], [8.698, 1.274, 17.975], [6.702, 6.001, 22.236], [3.226, 2.112, 17.187], [10.207, 2.184, 23.756], [6.845, 3.771, 18.583], [8.453, 8.588, 23.334], [2.899, 7.259, 16.645], [8.458, 4.593, 21.756], [1.457, 1.868, 21.937], [1.449, 9.84, 21.749], [3.205, 9.386, 18.168], [6.706, 9.88, 23.705], [1.263, 8.181, 19.352], [4.959, 9.841, 21.75], [10.208, 4.626, 23.713], [8.313, 10.288, 19.293], [3.203, 2.181, 23.762], [4.927, 5.889, 18.081], [4.002, 3.179, 15.688], [4.949, 4.59, 21.757], [4.953, 3.334, 23.337], [8.4, 5.88, 18.083], [6.704, 4.627, 23.707], [3.058, 7.323, 18.595], [7.587, 4.219, 16.616], [10.005, 7.296, 18.67], [3.193, 5.719, 20.085], [8.452, 7.117, 21.945], [10.205, 0.749, 22.229], [6.703, 2.187, 23.758], [1.454, 8.584, 23.334], [6.703, 0.752, 22.23], [3.206, 7.434, 23.765], [10.203, 9.878, 23.704], [8.455, 1.868, 21.943], [1.454, 3.303, 12.518], [3.473, 3.342, 19.02], [1.456, 3.333, 23.335], [1.454, 4.589, 21.754], [1.466, 6.316, 11.049], [0.745, 5.238, 16.338], [6.957, 2.829, 15.486], [1.015, 5.473, 12.896], [4.25, 5.744, 15.399], [9.834, 9.272, 17.701], [8.626, 1.197, 12.819], [7.128, 7.704, 15.166], [10.217, 7.119, 16.536], [6.804, 8.313, 13.215], [2.872, 0.44, 15.494], [5.405, 2.91, 14.198], [10.265, 2.237, 13.535], [5.688, 7.967, 16.582], [8.834, 8.876, 15.129], [9.09, 9.227, 12.666], [0.404, 1.606, 15.515], [6.65, 9.507, 18.311], [3.807, 9.042, 16.052]]}, "structure_after_r2SCAN": {"cell_angstrom": [10.5, 10.5, 29.0], "elements": "O O Si O O O O O O Si Si O Si Si Si O O O Si O O O Si O O O Si Si O O Si O O O Si O Si O O Si O O O O O Si O Si O Si Si O O Si Si Si O O O O O Si O O O O Si Si O O O O Hf Hf O Hf O O Hf O Hf O O Hf Hf O Hf O Hf O O O O O O Hf O O O O O Hf O Hf O O Hf Hf O O Hf O O O O O O O O O Hf O O O O Hf O O Hf Hf Hf O O Hf O Hf Hf O O O O O Hf O O In O In Sr O O In O O O In In O O Sr O O In", "tags": "1000010001111101010001000001111010010001110111011001110010010001001010101112121211112221212222111111221111212121222121221211221211112222222211221111111111111111111", "positions_angstrom": [[5.322, 4.615, 10.206], [2.27, 1.735, 8.425], [4.449, 5.534, 6.227], [8.019, 7.15, 5.235], [8.524, 3.012, 6.459], [9.44, 4.292, 13.102], [5.318, 6.712, 5.487], [0.569, 9.319, 8.675], [6.514, 10.289, 7.725], [3.178, 0.854, 9.496], [5.302, 8.232, 12.682], [5.79, 8.878, 9.742], [10.214, 8.803, 15.952], [1.429, 0.415, 14.729], [6.81, 8.898, 8.543], [1.977, 5.53, 14.542], [5.598, 1.404, 5.862], [8.356, 8.991, 9.164], [6.651, 0.181, 6.127], [6.735, 7.722, 7.433], [9.37, 0.597, 7.878], [1.702, 3.639, 17.245], [8.494, 4.187, 7.572], [1.124, 5.967, 8.35], [9.398, 8.479, 6.926], [2.342, 7.92, 7.204], [1.857, 1.486, 6.837], [9.397, 3.279, 10.168], [4.75, 0.886, 9.884], [1.773, 3.922, 9.949], [8.906, 5.44, 12.106], [7.057, 4.287, 8.272], [5.126, 4.7, 12.955], [2.818, 5.676, 6.133], [5.484, 4.293, 8.617], [2.485, 1.425, 10.855], [4.62, 2.615, 6.36], [8.17, 0.663, 5.69], [8.886, 5.684, 7.156], [5.588, 10.23, 10.661], [4.415, 8.096, 14.012], [7.38, 5.473, 11.652], [1.88, 10.378, 6.605], [4.826, 9.617, 11.929], [7.966, 2.808, 10.688], [1.062, 5.369, 9.863], [4.791, 5.529, 7.823], [1.523, 2.703, 11.05], [9.842, 4.885, 10.607], [1.972, 9.331, 7.839], [1.638, 6.504, 6.884], [5.992, 2.041, 12.376], [1.032, 9.403, 15.223], [5.711, 5.388, 11.64], [9.27, 1.555, 6.555], [6.573, 7.714, 5.813], [5.164, 6.928, 11.674], [0.367, 1.914, 6.278], [4.869, 4.063, 5.628], [7.105, 0.282, 10.925], [4.868, 2.918, 7.961], [9.285, 6.987, 6.273], [3.149, 9.836, 8.831], [9.681, 6.781, 12.494], [9.59, 3.572, 8.6], [6.321, 9.27, 5.34], [7.406, 1.665, 11.783], [9.541, 9.507, 8.182], [0.874, 0.544, 13.207], [3.066, 2.214, 6.04], [10.489, 2.22, 10.683], [0.346, 6.641, 5.882], [5.206, 4.708, 19.306], [8.625, 4.747, 19.452], [1.464, 6.016, 18.083], [3.344, 0.914, 21.996], [6.823, 0.829, 19.917], [8.593, 10.006, 21.517], [5.125, 10.372, 19.139], [6.842, 7.601, 23.531], [1.687, 10.289, 19.29], [6.843, 5.992, 19.894], [10.196, 6.028, 19.93], [10.458, 2.264, 17.432], [10.343, 6.162, 22.007], [3.339, 4.788, 23.481], [8.597, 3.497, 23.104], [3.347, 0.684, 19.94], [5.095, 8.749, 23.102], [4.997, 8.237, 19.249], [1.595, 7.278, 21.715], [5.092, 2.033, 21.711], [5.094, 7.28, 21.713], [3.341, 10.038, 23.464], [7.103, 5.772, 15.293], [6.623, 7.615, 18.321], [10.318, 3.567, 19.083], [1.632, 1.158, 17.764], [9.714, 3.907, 16.218], [8.506, 8.266, 19.161], [10.342, 7.6, 23.53], [3.344, 6.161, 22.008], [10.369, 0.546, 19.808], [1.788, 4.466, 19.283], [4.846, 1.158, 17.619], [8.768, 1.402, 17.749], [6.843, 6.164, 22.004], [3.353, 2.227, 17.059], [10.347, 2.348, 23.524], [6.979, 3.907, 18.372], [8.594, 8.752, 23.102], [3.011, 7.38, 16.447], [8.598, 4.756, 21.524], [1.598, 2.032, 21.705], [1.589, 10.004, 21.517], [3.338, 9.504, 17.956], [6.846, 10.044, 23.474], [1.403, 8.296, 19.136], [5.099, 10.005, 21.518], [10.348, 4.79, 23.482], [8.441, 10.426, 19.077], [3.344, 2.344, 23.531], [5.048, 6.013, 17.864], [4.129, 3.31, 15.573], [5.089, 4.754, 21.525], [5.093, 3.497, 23.106], [8.58, 5.974, 17.829], [6.844, 4.791, 23.476], [3.199, 7.438, 18.385], [7.744, 4.293, 16.415], [10.159, 7.42, 18.429], [3.335, 5.857, 19.866], [8.592, 7.281, 21.713], [10.345, 0.913, 21.998], [6.843, 2.35, 23.527], [1.594, 8.748, 23.102], [6.843, 0.915, 21.999], [3.346, 7.598, 23.533], [10.343, 10.042, 23.472], [8.595, 2.032, 21.711], [1.43, 3.371, 12.51], [3.619, 3.477, 18.839], [1.596, 3.496, 23.103], [1.594, 4.752, 21.522], [1.543, 6.364, 10.983], [0.866, 5.298, 16.197], [7.154, 2.922, 15.228], [1.085, 5.574, 12.827], [4.392, 5.845, 15.273], [10.021, 9.399, 17.44], [8.613, 1.287, 12.772], [7.284, 7.784, 14.985], [10.374, 7.211, 16.29], [6.894, 8.39, 13.041], [2.984, 0.558, 15.245], [5.487, 2.953, 14.097], [10.193, 2.363, 13.579], [5.835, 8.083, 16.377], [8.975, 8.966, 14.917], [9.237, 9.37, 12.534], [0.492, 1.636, 15.402], [6.79, 9.632, 18.103], [3.912, 9.168, 15.866]]}, "run_times": ["melt and quench of 2 cells with the learned potential PET-MAD, 64 runs (163 atoms): 2,027 to 4,912 s each on 4 vCPUs (AMD EPYC, Intel Xeon).", "r²SCAN relaxation, 127 runs (163 atoms): 136 to 1,043 s each on 16 vCPUs (AMD EPYC, Intel Xeon).", "HSE06 single point, 4 runs (163 atoms): 420 to 833 s each on 16 vCPUs (AMD EPYC, Intel Xeon)."]}